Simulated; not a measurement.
{"material": "Hf0.5Zr0.5O2 with Ce on 6.25% of the cation sites, as a (001) film at -1% biaxial strain", "series": ["Hf0.5Zr0.5O2 with 2 X on cation sites, in a cell of 32 formula units, as a (001) film at -1% strain: the element X changes", "Hf0.5Zr0.5O2 with 2 Ce on cation sites, in a cell of 32 formula units, as a (001) film: the strain changes", "Fluorite oxides with 2 Ce on cation sites, in a cell of 32 formula units, as a (001) film at -1% strain: the host changes"], "method": "Plane-wave PAW DFT in our DFT code, with static nuclei, in a neutral periodic cell of 32 formula units, Hf15Zr15Ce2O64. Structures were searched with the learned potential PET-MAD, which also proposed the steps, and relaxed on r²SCAN+rVV10's forces at the k-point (¼, ¼, ¼). Values in r²SCAN, PBEsol and LDA are each relaxed again in that functional, on its own lattice, and HSE06's are single points on the r²SCAN+rVV10 structures. Energies, gaps and charges are taken on four k-points that include Γ, after a search for lower electronic states, which also tries spin in the main method, and in the others if the gap is narrow. A gap is between the last filled and the first empty level there, a defect's included. The smooth cutoff is centred at 570 eV, or 510 eV in HSE06. The film is a bulk cell with no surfaces, whose plane is held at this strain from the same composition's stress-free polar phase (positive is tensile). It can stretch and shear out of that plane. The polar phase's long axis is a, its polar and spacer layers alternate along b, and its polar axis is c. Space groups are those of the pure oxides. The starting state was tested for a plateau by relaxing its atoms further, towards 0.001 eV/Å, and then its cell if they moved, and any fall of over 0.5 meV per formula unit was kept. The reversed states and any minimum on a route weren't tested so. The cations are in one fixed quasi-random arrangement. Coordinations are Hoppe's effective ones, with their weighted bond lengths. The dopants' and vacancies' sites aren't searched again in the reversed state, so it can differ in energy. Uniform reversal is a climbing elastic band on which the rows of anions along c are held in step, as is the ions' net shift along a and b. The atoms are otherwise free. A barrier is its top over the starting state. That top wasn't tested for a second unstable direction, so a lower way may lie beside it. The polarisation is half the charge that a reversal moves along c, by Berry phases. Those phases, and the images' and the reversed state's energies, are at (¼, ¼, ¼). The steepest slope is the field along c at which the band's own path would run downhill throughout. Nothing is relaxed in a field, so it only estimates the intrinsic coercive field. Real films switch by nuclei and moving walls, at lower fields. The free path holds no atoms, and its barrier depends on the cell's size. It was searched with PET-MAD, on which its way between the saddles rests. The other methods have only the saddle that is highest in the main one.", "known_errors": ["The checks against measurements give mean differences, for r²SCAN+rVV10 unless another method is named. Our marks were set beforehand. A value's is in brackets, and changes between compositions or stresses have to be within 50% of their size, with 80% going the right way.", "The polarisation by the tetragonal route, against spontaneous ones inferred from Y-doped HfO2 films: 12% off on 3 values (mark 20%). This met our marks.", "That polarisation, against √3 times the remanent one of (111) HfO2 films with Ce, Y or Zr: 2.1 times as large on 5 values (mark 20%); the changes are 46% off; 2 of 2 go the right way. This missed our marks. A remanent value counts only the part of a film that is polar and switches.", "The steepest slope of a uniform reversal's energy against its polarisation, on the route where it's least, against the coercive fields along c of (111) HfO2 films with Ce, Y or Zr: 7.7 times as large on 5 values (mark 50%). This missed our marks. Films switch by nuclei and moving walls.", "Barriers have no measured values. Other dopants weren't checked, nor the effects of vacancies or strain.", "VASP's r²SCAN+rVV10 differs by 4% on 22 barriers (of 74 meV per formula unit on average).", "In undoped crystals, on 24 barriers (of 106 meV per formula unit on average), the differences from the RPA are 5% for r²SCAN+rVV10, 7% for r²SCAN, 5% for PBEsol, 9% for LDA and 12% for HSE06.", "The free path is searched twice, the second time harder, and the lower sound one is kept. ", "Our DFT code warns that the Berry phases' mesh is coarse, but 2×2×4 k-points changed 15 polarisations by 0.3% at most.", "Another quasi-random arrangement of the dopants changed 48 uniform barriers by 11% on average, and 37 meV per formula unit at most."], "starting_state": {"r²SCAN+rVV10": {"a_b_c_A": [5.218, 5.016, 5.126], "angles_deg": [89.6, 90.1, 90.0], "volume_per_cation_site_A3": 33.54, "by_element": {"Ce": {"coordination": 6.7, "bond_A": 2.255, "bader_charge_e": 2.41}, "Hf": {"coordination": 6.8, "bond_A": 2.128, "bader_charge_e": 2.73}, "Zr": {"coordination": 6.8, "bond_A": 2.14, "bader_charge_e": 2.69}, "O": {"coordination": 3.4, "bond_A": 2.137, "bader_charge_e": -1.34}}, "mean_anion_shifts_from_fluorite_A": {"tetragonal_along_a": 0.343, "polar_along_c": 0.286, "antipolar_along_c": 0.285}, "mean_stress_in_the_plane_GPa": -4.7}, "gap_eV": {"r²SCAN+rVV10": 2.43, "HSE06": 4.07}}, "uniform_reversal": {"by the tetragonal structure": {"motion": "The threefold oxygens go back through their fluorite sites, and the same layers end polar.", "barrier_meV_per_formula_unit": {"r²SCAN+rVV10": 52.4, "r²SCAN": 52.1, "PBEsol": 47.4, "LDA": 42.8, "HSE06": 49.0}, "polarisation_uC_per_cm2": {"r²SCAN+rVV10": 54.4, "r²SCAN": 52.6, "PBEsol": 54.5, "LDA": 56.0}, "steepest_slope_as_a_field_there_and_back_MV_per_cm": {"r²SCAN+rVV10": [12.6, 12.1], "r²SCAN": [12.3, 11.8], "PBEsol": [11.6, 11.1], "LDA": [11.8, 11.2]}, "reversed_state's_energy_meV_per_formula_unit": {"r²SCAN+rVV10": 2.8, "r²SCAN": 2.8, "PBEsol": 2.7, "LDA": 2.7}, "r²SCAN+rVV10": {"tetragonal_minimum": "yes", "anions'_mean_travel_against_the_cations_A": 0.572, "effective_charge_of_an_anion_over_that_travel_e": -1.99, "images": {"charge_switched_uC_per_cm2": [0.0, 7.0, 14.2, 22.0, 32.0, 41.1, 54.5, 67.8, 77.3, 86.8, 94.7, 101.8, 108.8], "energy_meV_per_formula_unit": [0.0, 7.5, 25.1, 43.2, 51.6, 47.2, 41.1, 47.4, 52.2, 44.6, 27.2, 10.2, 2.8], "largest_force_left_eV_per_A": 0.03}}, "top": {"r²SCAN+rVV10": {"a_b_c_A": [5.218, 5.016, 5.13], "angles_deg": [90.5, 90.2, 90.0], "volume_per_cation_site_A3": 33.56, "by_element": {"Ce": {"coordination": 7.3, "bond_A": 2.276, "bader_charge_e": 2.42}, "Hf": {"coordination": 6.4, "bond_A": 2.12, "bader_charge_e": 2.73}, "Zr": {"coordination": 6.5, "bond_A": 2.138, "bader_charge_e": 2.69}, "O": {"coordination": 3.2, "bond_A": 2.136, "bader_charge_e": -1.35}}, "mean_anion_shifts_from_fluorite_A": {"tetragonal_along_a": 0.281, "polar_along_c": -0.111, "antipolar_along_c": -0.082}, "mean_stress_in_the_plane_GPa": -4.6}, "gap_eV": {"r²SCAN+rVV10": 2.66, "HSE06": 4.23}}}, "with the layers changing roles": {"motion": "The spacer layers turn polar as the polar ones turn into spacers. Halfway is the Pbcn structure, or the tetragonal one where the antipolar shift vanishes.", "barrier_meV_per_formula_unit": {"r²SCAN+rVV10": 52.4, "r²SCAN": 52.3, "PBEsol": 47.5, "LDA": 42.6, "HSE06": 48.8}, "polarisation_uC_per_cm2": {"r²SCAN+rVV10": 54.4, "r²SCAN": 52.6, "PBEsol": 54.5, "LDA": 56.0}, "steepest_slope_as_a_field_there_and_back_MV_per_cm": {"r²SCAN+rVV10": [12.8, 12.7], "r²SCAN": [12.6, 12.2], "PBEsol": [12.2, 12.1], "LDA": [11.6, 11.5]}, "reversed_state's_energy_meV_per_formula_unit": {"r²SCAN+rVV10": -0.4, "r²SCAN": -0.4, "PBEsol": -0.4, "LDA": -0.4}, "antipolar_shift_near_halfway_A": {"r²SCAN+rVV10": 0.01, "r²SCAN": 0.0, "PBEsol": 0.0, "LDA": 0.0}, "r²SCAN+rVV10": {"anions'_mean_travel_against_the_cations_A": 0.572, "effective_charge_of_an_anion_over_that_travel_e": -1.99, "images": {"charge_switched_uC_per_cm2": [0.0, 8.5, 16.3, 24.6, 32.0, 43.8, 56.0, 66.6, 76.6, 84.7, 92.7, 100.2, 108.8], "energy_meV_per_formula_unit": [0.0, 10.9, 31.2, 47.8, 52.4, 46.4, 42.7, 47.2, 51.7, 46.4, 29.9, 10.4, -0.4], "largest_force_left_eV_per_A": 0.03}}, "top": {"r²SCAN+rVV10": {"a_b_c_A": [5.218, 5.016, 5.128], "angles_deg": [89.6, 90.2, 90.0], "volume_per_cation_site_A3": 33.55, "by_element": {"Ce": {"coordination": 7.3, "bond_A": 2.276, "bader_charge_e": 2.41}, "Hf": {"coordination": 6.4, "bond_A": 2.122, "bader_charge_e": 2.73}, "Zr": {"coordination": 6.4, "bond_A": 2.136, "bader_charge_e": 2.69}, "O": {"coordination": 3.2, "bond_A": 2.136, "bader_charge_e": -1.35}}, "mean_anion_shifts_from_fluorite_A": {"tetragonal_along_a": 0.281, "polar_along_c": 0.108, "antipolar_along_c": 0.079}, "mean_stress_in_the_plane_GPa": -4.7}, "gap_eV": {"r²SCAN+rVV10": 2.67, "HSE06": 4.23}}}, "across the cation planes": {"motion": "The threefold oxygens go on through a plane of cations, by the Pbcm structure. That moves charge the opposite way to the other two routes.", "barrier_meV_per_formula_unit": {"r²SCAN+rVV10": 142.3, "r²SCAN": 155.1, "PBEsol": 143.9, "LDA": 140.4, "HSE06": 171.5}, "polarisation_uC_per_cm2": {"r²SCAN+rVV10": 68.0, "r²SCAN": 69.2, "PBEsol": 68.3, "LDA": 68.8}, "steepest_slope_as_a_field_there_and_back_MV_per_cm": {"r²SCAN+rVV10": [16.5, 16.7], "r²SCAN": [17.4, 17.5], "PBEsol": [17.6, 17.7], "LDA": [19.8, 18.4]}, "reversed_state's_energy_meV_per_formula_unit": {"r²SCAN+rVV10": -0.1, "r²SCAN": -0.1, "PBEsol": -0.1, "LDA": -0.1}, "r²SCAN+rVV10": {"anions'_mean_travel_against_the_cations_A": 0.709, "effective_charge_of_an_anion_over_that_travel_e": -2.01, "images": {"charge_switched_uC_per_cm2": [0.0, 8.2, 18.9, 32.6, 48.7, 68.3, 87.5, 103.8, 117.5, 128.2, 136.0], "energy_meV_per_formula_unit": [0.0, 9.0, 38.8, 85.7, 128.4, 142.1, 128.0, 85.0, 37.4, 8.4, -0.1], "largest_force_left_eV_per_A": 0.08}}, "top": {"r²SCAN+rVV10": {"a_b_c_A": [5.218, 5.016, 5.044], "angles_deg": [89.8, 89.9, 90.0], "volume_per_cation_site_A3": 33.0, "by_element": {"Ce": {"coordination": 6.5, "bond_A": 2.262, "bader_charge_e": 2.4}, "Hf": {"coordination": 6.3, "bond_A": 2.118, "bader_charge_e": 2.72}, "Zr": {"coordination": 6.3, "bond_A": 2.135, "bader_charge_e": 2.67}, "O": {"coordination": 3.1, "bond_A": 2.123, "bader_charge_e": -1.34}}, "mean_anion_shifts_from_fluorite_A": {"tetragonal_along_a": 0.389, "polar_along_c": 0.632, "antipolar_along_c": 0.631}, "mean_stress_in_the_plane_GPa": -1.8}, "gap_eV": {"r²SCAN+rVV10": 2.34, "HSE06": 3.96}}}}, "easiest_uniform_route": {"r²SCAN+rVV10": "by the tetragonal structure or with the layers changing roles (within 2 meV)", "r²SCAN": "by the tetragonal structure or with the layers changing roles (within 2 meV)", "PBEsol": "by the tetragonal structure or with the layers changing roles (within 2 meV)", "LDA": "with the layers changing roles or by the tetragonal structure (within 2 meV)", "HSE06": "with the layers changing roles or by the tetragonal structure (within 2 meV)"}, "lowest_free_path_found": {"search": "PET-MAD relaxed 14 paths, towards 3 reversed states. The one that was kept, by its r²SCAN+rVV10 top, began as the route across the cation planes, taken by single rows of oxygen. It has 8 high summits in PET-MAD, of which r²SCAN+rVV10 refined 1.", "barrier_meV_per_formula_unit": {"r²SCAN+rVV10": 37.1, "r²SCAN": 36.6, "PBEsol": 33.9, "LDA": 37.3, "HSE06": 39.7}, "PET-MAD": {"deepest_well_on_the_way_under_both_polar_states_meV_per_formula_unit": 32}, "r²SCAN+rVV10": {"barrier_eV_per_cell": 1.19, "barrier_over_the_lowest_uniform_one": 0.71, "rows_of_oxygen_at_the_top": {"under a fifth of the way": 4, "on their way": 4, "over four fifths of the way": 0}}, "top": {"r²SCAN+rVV10": {"a_b_c_A": [5.218, 5.016, 5.147], "angles_deg": [87.1, 90.1, 90.0], "volume_per_cation_site_A3": 33.63, "by_element": {"Ce": {"coordination": 6.6, "bond_A": 2.254, "bader_charge_e": 2.4}, "Hf": {"coordination": 6.6, "bond_A": 2.12, "bader_charge_e": 2.72}, "Zr": {"coordination": 6.7, "bond_A": 2.141, "bader_charge_e": 2.69}, "O": {"coordination": 3.4, "bond_A": 2.132, "bader_charge_e": -1.34}}, "mean_anion_shifts_from_fluorite_A": {"tetragonal_along_a": 0.334, "polar_along_c": 0.425, "antipolar_along_c": 0.43}, "mean_stress_in_the_plane_GPa": -4.2}, "gap_eV": {"r²SCAN+rVV10": 2.5, "HSE06": 4.13}}}, "changes": {"from": "Hf0.5Zr0.5O2 with Ce on 6.25% of the cation sites, as a (001) film at 0% biaxial strain", "the barrier to uniform reversal by the tetragonal structure, in meV per formula unit": {"r²SCAN+rVV10": -0.7, "r²SCAN": -1.7, "PBEsol": -1.9, "LDA": -3.5, "HSE06": -1.8, "methods_agree_on_the_sign": "too close to tell"}, "the barrier to uniform reversal with the layers changing roles, in meV per formula unit": {"r²SCAN+rVV10": -0.6, "r²SCAN": -0.2, "PBEsol": -1.8, "LDA": -3.5, "HSE06": -1.8, "methods_agree_on_the_sign": "too close to tell"}, "the barrier to uniform reversal across the cation planes, in meV per formula unit": {"r²SCAN+rVV10": -6.3, "r²SCAN": -7.0, "PBEsol": -8.5, "LDA": -7.9, "HSE06": -9.5, "methods_agree_on_the_sign": "yes"}, "the barrier on the lowest free path found, in meV per formula unit": {"r²SCAN+rVV10": -1.7, "r²SCAN": -3.2, "PBEsol": -2.3, "LDA": -1.3, "HSE06": -3.0, "methods_agree_on_the_sign": "too close to tell"}, "the polarisation that reverses by the tetragonal structure, in μC/cm²": {"r²SCAN+rVV10": 3.1, "r²SCAN": 3.4, "PBEsol": 2.9, "LDA": 2.5, "methods_agree_on_the_sign": "yes"}, "the polarisation that reverses across the cation planes, in μC/cm²": {"r²SCAN+rVV10": -0.7, "r²SCAN": -1.0, "PBEsol": -0.5, "LDA": 0.0, "methods_agree_on_the_sign": "too close to tell"}}, "r²SCAN+rVV10_structure_at_the_top_by_the_tetragonal_structure": {"cell_A": [[10.435, 0.0, 0.0], [0.0, 10.032, 0.0], [-0.036, -0.093, 10.26]], "fractional_positions": {"Ce": "0.9964 0.0025 0.0212; 0.2542 0.5022 0.2723", "Hf": "0.9922 0.0056 0.5266; 0.0040 0.2532 0.7734; 0.9934 0.5022 0.5260; 0.0057 0.7498 0.2770; 0.2435 0.2458 0.5277; 0.2405 0.7475 0.5288; 0.5095 0.2460 0.2770; 0.5093 0.2482 0.7762; 0.4969 0.5023 0.0245; 0.4924 0.5063 0.5296; 0.5093 0.7461 0.2797; 0.7526 0.0037 0.7750; 0.7416 0.2472 0.0297; 0.7430 0.2473 0.5276; 0.7390 0.7467 0.0268", "Zr": "0.0067 0.2486 0.2771; 0.9940 0.5069 0.0250; 0.0044 0.7465 0.7725; 0.2549 0.0014 0.2751; 0.2557 0.0062 0.7743; 0.2473 0.2494 0.0218; 0.2547 0.5027 0.7747; 0.2475 0.7522 0.0219; 0.4955 0.0019 0.0271; 0.4919 0.0046 0.5258; 0.5048 0.7497 0.7765; 0.7562 0.0030 0.2780; 0.7565 0.5013 0.2752; 0.7545 0.5028 0.7766; 0.7437 0.7461 0.5260", "O": "0.1499 0.1280 0.1489; 0.1012 0.1135 0.3946; 0.1448 0.1158 0.6421; 0.1108 0.1279 0.8878; 0.0944 0.3707 0.1375; 0.1522 0.3601 0.3935; 0.0910 0.3655 0.6362; 0.1580 0.3700 0.8868; 0.1403 0.6274 0.1393; 0.0998 0.6220 0.4014; 0.1440 0.6168 0.6457; 0.1025 0.6214 0.8933; 0.1007 0.8696 0.1474; 0.1638 0.8617 0.3861; 0.0881 0.8633 0.6320; 0.1528 0.8704 0.8856; 0.3989 0.1328 0.1508; 0.3524 0.1348 0.4008; 0.3947 0.1346 0.6514; 0.3574 0.1317 0.8991; 0.3521 0.3852 0.1219; 0.4153 0.3852 0.3843; 0.3394 0.3896 0.6273; 0.4111 0.3877 0.8767; 0.3998 0.6365 0.1460; 0.3621 0.6419 0.4065; 0.3936 0.6327 0.6525; 0.3533 0.6294 0.9006; 0.3417 0.8915 0.1277; 0.4142 0.8936 0.3748; 0.3394 0.8882 0.6303; 0.4025 0.8840 0.8832; 0.6452 0.1149 0.1465; 0.6038 0.1142 0.3967; 0.6450 0.1193 0.6469; 0.6042 0.1189 0.8962; 0.5937 0.3624 0.1343; 0.6646 0.3562 0.3799; 0.5910 0.3648 0.6337; 0.6591 0.3654 0.8864; 0.6460 0.6150 0.1452; 0.6047 0.6109 0.3960; 0.6436 0.6178 0.6465; 0.6027 0.6195 0.8968; 0.5895 0.8599 0.1332; 0.6610 0.8580 0.3806; 0.5890 0.8655 0.6344; 0.6545 0.8678 0.8866; 0.8873 0.1384 0.1545; 0.8534 0.1317 0.4040; 0.8957 0.1343 0.6500; 0.8508 0.1382 0.8951; 0.8427 0.3894 0.1272; 0.9097 0.3891 0.3810; 0.8414 0.3874 0.6305; 0.9103 0.3919 0.8776; 0.8954 0.6337 0.1511; 0.8540 0.6325 0.3995; 0.8938 0.6319 0.6484; 0.8510 0.6333 0.9012; 0.8396 0.8818 0.1347; 0.9118 0.8895 0.3801; 0.8362 0.8931 0.6246; 0.8978 0.8847 0.8695"}}, "run_times": ["tighter r²SCAN+rVV10 relaxations of the phases in our DFT code, 7 runs (96 atoms): 70 to 99 s each on 8 vCPUs (AMD EPYC, Intel Xeon).", "one route's r²SCAN+rVV10 relaxations and elastic bands in our DFT code, with starts and steps from PET-MAD, 3 runs (96 atoms): 808 to 1,000 s each on 8 vCPUs (AMD EPYC, Intel Xeon).", "a search for paths with PET-MAD, and its r²SCAN+rVV10 saddles in our DFT code, 2 runs (96 atoms): 1,374 to 1,421 s each on 16 vCPUs (AMD EPYC).", "r²SCAN+rVV10 single points in our DFT code, with a search for lower electronic states and Bader charges (96 atoms): 2,545 s on 8 vCPUs (AMD EPYC).", "the phases, bands and saddle relaxed again in r²SCAN, in our DFT code, with steps from PET-MAD (96 atoms): 2,469 s on 8 vCPUs (AMD EPYC).", "tighter r²SCAN relaxations of the phases in our DFT code (96 atoms): 474 s on 8 vCPUs (AMD EPYC).", "r²SCAN single points in our DFT code, with a search for lower electronic states (96 atoms): 3,079 s on 8 vCPUs (Intel Xeon).", "the phases, bands and saddle relaxed again in PBEsol, in our DFT code, with steps from PET-MAD (96 atoms): 2,073 s on 8 vCPUs (AMD EPYC).", "tighter PBEsol relaxations of the phases in our DFT code (96 atoms): 336 s on 8 vCPUs (AMD EPYC).", "PBEsol single points in our DFT code, with a search for lower electronic states (96 atoms): 872 s on 8 vCPUs (Intel Xeon).", "the phases, bands and saddle relaxed again in LDA, in our DFT code, with steps from PET-MAD (96 atoms): 2,859 s on 8 vCPUs (Intel Xeon).", "tighter LDA relaxations of the phases in our DFT code (96 atoms): 306 s on 8 vCPUs (Intel Xeon).", "LDA single points in our DFT code, with a search for lower electronic states (96 atoms): 838 s on 8 vCPUs (Intel Xeon).", "HSE06 single points in our DFT code, with a search for lower electronic states (96 atoms): 7,980 s on 16 vCPUs (Intel Xeon).", "r²SCAN+rVV10 single points in our DFT code, with a search for lower electronic states and Berry phases (96 atoms): 3,046 s on 8 vCPUs (Intel Xeon).", "r²SCAN single points in our DFT code, with a search for lower electronic states and Berry phases (96 atoms): 2,592 s on 8 vCPUs (Intel Xeon).", "PBEsol single points in our DFT code, with a search for lower electronic states and Berry phases (96 atoms): 1,960 s on 8 vCPUs (Intel Xeon).", "LDA single points in our DFT code, with a search for lower electronic states and Berry phases (96 atoms): 1,844 s on 8 vCPUs (Intel Xeon)."]}